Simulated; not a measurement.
{"film": "amorphous In–Ga oxide (In:Ga = 2:1)", "defect": "an oxygen vacancy", "method": "Plane-wave PAW DFT in VASP 6.6.1, with the potentials In_d, Ga_d_GW, Zn, O and H, at 450 eV, in a periodic amorphous cell of about 72 metal atoms, made self-consistent at the one k-point (¼, ¼, ¼). Each run begins with a rough one in PBEsol, which in a charged cell gives a BRMIX warning, as it starts from neutral atoms. Every run is a single point at a structure that r²SCAN relaxed in our DFT code, in a cell that a learned potential had quenched. A defect's structure is a minimum from a search about one site. It needn't be the lowest there, nor its charge the stable one. The cell has one defect for about 100 O, and a uniform background cancels any charge. Its O are matched to the perfect film's by the least movement, which also names any vacant site, and a distance from the defect is from the nearest of that site and its H. r²SCAN and LAK are meta-GGAs, and HSE06 is a screened hybrid. A hyperfine coupling, as ESR or ENDOR sees it, is between the cell's one unpaired electron and a nucleus, with the atoms at rest, scalar relativity and no spin–orbit coupling. It has an isotropic (Fermi contact) part and a dipolar one, and its principal values include both. The core's polarisation is included for O, and left out for the metals. The nuclear g-factors are 5.586 for ¹H, −0.758 for ¹⁷O, 1.231 for ¹¹⁵In, 1.344 for ⁶⁹Ga and 0.350 for ⁶⁷Zn, from PySCF's table. An atom's spin is that within its own sphere, so the atoms' spins add up to less than one, and H's small sphere holds only about 37% of a neutral H atom's. The spread is the share of the atoms over which the spin lies, by the participation ratio of their spins' sizes. The pattern's standard deviation is that in field of all the ESR lines together, resolved splittings included, from the couplings of all the cell's In, Ga and H, taken as those isotopes, over all directions, at a g of 2 and in a much greater field. It isn't one line's width, and where one nucleus gives most of it, ESR may see separate lines. In, Ga and Zn count as bonded to O within 2.65, 2.35 and 2.5 Å, and to H within 2.45, 2.2 and 2.25, and H to O within 1.3.", "film's_making": "The film is modelled by 8 cubic, periodic and stoichiometric cells of 180 atoms, with no surface and no hydrogen of their own. A learned potential cooled each from a melt, at 10 K/ps from 1,900 to 700 K, at no pressure. r²SCAN relaxed the cells to zero pressure, though a cube keeps a shear stress of about 1 GPa, and aged them: it put a vacancy (neutral, and +2) or a proton at each O, or a hydride beside each metal atom, relaxed, undid that and relaxed again, and kept any form that was over 0.04 eV lower with no O–O or metal–metal bond. A wider search can still find lower ones. A sputtered or ALD film isn't made so, and its structure may differ.", "known_errors": "Such a form is almost never the stable one, and many sites have none. Of about 2,100, 99% lay over the mean of the two neighbouring charges in HSE06, and a neutral H atom by 1.7 to 3.2 eV. In eight small radicals in r²SCAN, each element's largest principal values were on average within 3% of those of PySCF with all electrons. In another, whose spin lies in a p orbital of O, r²SCAN's isotropic part there was 50% too large, and HSE06's 4%. At a Zn with spin in its d shell, the core's term that is left out can exceed the isotropic coupling. In six defects' cells in r²SCAN, four k-points moved the largest isotropic coupling by at most 3%, though in three the gap closed, so a larger cell, which wasn't tried, might not hold the electron so. LAK's and HSE06's values are at r²SCAN's structure, and would differ at their own. No second code has repeated a film.", "lab_check": "Against the largest principal values at ten nuclei, of interstitial Zn in ZnSe, H in CaF₂, muonium in MgO and the radicals ZnH, GaO and InO, HSE06's median miss was 5%, with eight within 30%, which passes our bars of 15% and three quarters. r²SCAN's was 5%, and LAK's 6%. But the only Ga and In among them, in GaO and InO, were 46 and 68% too small in HSE06, 30 and 44% in r²SCAN, and 10 and 12% in LAK. We found no measured coupling of a vacancy, or in a film.", "series": "Hyperfine couplings: oxygen vacancies in amorphous In–Ga oxide (In:Ga = 2:1)", "cell": {"name": "cell 8, site 99", "atoms_with_no_defect": "In48 Ga24 O108", "side_Å": 13.11, "film's_density_g/cm³": 6.44}, "charge": "+1", "metals_about_the_vacant_site_in_the_perfect_film": "In2Ga2", "atoms_within_4_Å_of_the_defect_or_described_below,_by_their_numbers_in_this_cell,_xyz_in_Å": "the vacant site: 0.00 0.00 0.00; In 27: -0.90 -1.22 -0.98; Ga 62: 1.53 -0.91 1.01; O 94: 2.13 0.52 -0.18; In 16: -0.73 1.94 0.94; O 173: 0.07 -2.01 1.37; O 120: 0.40 -0.16 -2.41; O 127: 0.03 2.30 -0.92; Ga 60: 1.49 1.41 -1.87; O 78: 1.49 -0.34 2.81; O 111: 0.40 -2.94 -1.27; O 176: 1.21 2.40 1.83; O 86: -2.77 1.74 0.43; Ga 48: 2.60 2.16 0.66; O 174: -1.07 1.35 2.99; O 140: 3.00 -1.79 0.37; O 119: -2.26 -2.70 -0.06; O 122: -2.65 -1.04 -2.09; In 2: -3.45 0.77 -1.42; In 32: 0.17 -1.97 3.58; In 43: 0.28 4.12 -1.94", "about_this_form": ["In r²SCAN this form's highest filled level lies over the conduction edge or within 0.6 eV of it, so in a larger cell the band may take its electrons."], "electrons": "one more than O²⁻, OH⁻, H⁻ and H₂ need", "spin's_spread": {"r²SCAN": 0.068, "LAK": 0.054, "HSE06": 0.048}, "atom_with_the_most_spin_in_its_sphere": {"r²SCAN": "In 27", "LAK": "In 27", "HSE06": "In 27"}, "nuclei,_which_are_any_H_and_the_atoms_with_the_most_spin_or_contact_density": [{"nucleus": "¹¹⁵In of atom 27", "neighbours": "O at 2.08, 2.17, 2.20 and 2.21 Å; nearest metal In at 3.11 Å", "from_the_defect_Å": 1.81, "in_the_perfect_film": "O at 2.04, 2.13, 2.17, 2.18, 2.20 and 2.38 Å; nearest metal Ga at 3.04 Å", "moved_from_there_Å": 0.45, "spin_in_s,_p_and_d": {"r²SCAN": "0.091 0.064 0.004", "LAK": "0.101 0.075 0.001", "HSE06": "0.110 0.066 0.005"}, "isotropic_coupling_MHz": {"r²SCAN": 2816, "LAK": 2942, "HSE06": 3104}, "principal_values_MHz": {"r²SCAN": [2750, 2752, 2947], "LAK": [2866, 2868, 3092], "HSE06": [3031, 3032, 3249]}}, {"nucleus": "¹⁷O of atom 173", "neighbours_(and_how_many_O_each_metal_has)": "Ga at 1.86 Å (4 O), In at 2.22 Å (5 O), In at 2.24 Å (6 O)", "from_the_defect_Å": 2.43, "in_the_perfect_film": "Ga at 1.85 Å (4 O), In at 2.07 Å (5 O), In at 2.09 Å (6 O)", "moved_from_there_Å": 0.4, "spin_in_s,_p_and_d": {"r²SCAN": "0.009 0.048 0.000", "LAK": "0.009 0.057 0.000", "HSE06": "0.010 0.048 0.000"}, "isotropic_coupling_MHz": {"r²SCAN": -80, "LAK": -85, "HSE06": -85}, "principal_values_MHz": {"r²SCAN": [-70, -71, -100], "LAK": [-74, -74, -106], "HSE06": [-74, -75, -106]}}, {"nucleus": "¹⁷O of atom 122", "neighbours_(and_how_many_O_each_metal_has)": "In at 2.08 Å (4 O), In at 2.09 Å (6 O), Ga at 2.21 Å (6 O), In at 2.60 Å (7 O)", "from_the_defect_Å": 3.53, "in_the_perfect_film": "In at 2.00 Å (5 O), In at 2.04 Å (6 O), In at 2.19 Å (6 O)", "moved_from_there_Å": 1.26, "spin_in_s,_p_and_d": {"r²SCAN": "0.002 0.041 0.000", "LAK": "0.002 0.043 0.000", "HSE06": "0.003 0.042 0.000"}, "isotropic_coupling_MHz": {"r²SCAN": -18.6, "LAK": -19.7, "HSE06": -19.0}, "principal_values_MHz": {"r²SCAN": [-10.4, -10.7, -34.5], "LAK": [-11.7, -12.0, -35.4], "HSE06": [-10.5, -10.8, -35.9]}}, {"nucleus": "¹¹⁵In of atom 16", "neighbours": "O at 2.04, 2.11, 2.16, 2.16 and 2.18 Å; nearest metal Ga at 3.09 Å", "from_the_defect_Å": 2.27, "in_the_perfect_film": "O at 2.07, 2.11, 2.14, 2.17, 2.17 and 2.23 Å; nearest metal Ga at 3.03 Å", "moved_from_there_Å": 0.13, "spin_in_s,_p_and_d": {"r²SCAN": "0.013 0.013 0.006", "LAK": "0.011 0.013 0.008", "HSE06": "0.015 0.014 0.007"}, "isotropic_coupling_MHz": {"r²SCAN": 381, "LAK": 314, "HSE06": 405}, "principal_values_MHz": {"r²SCAN": [362, 364, 417], "LAK": [293, 294, 354], "HSE06": [384, 386, 445]}}, {"nucleus": "¹¹⁵In of atom 32", "neighbours": "O at 2.11, 2.13, 2.17, 2.22 and 2.24 Å; nearest metal Ga at 3.10 Å", "from_the_defect_Å": 4.09, "in_the_perfect_film": "O at 2.07, 2.07, 2.13, 2.14 and 2.33 Å; nearest metal Ga at 3.08 Å", "moved_from_there_Å": 0.21, "spin_in_s,_p_and_d": {"r²SCAN": "0.007 0.002 0.000", "LAK": "0.006 0.001 0.000", "HSE06": "0.007 0.002 0.000"}, "isotropic_coupling_MHz": {"r²SCAN": 209, "LAK": 167, "HSE06": 194}, "principal_values_MHz": {"r²SCAN": [207, 207, 213], "LAK": [164, 165, 171], "HSE06": [191, 192, 199]}}, {"nucleus": "¹¹⁵In of atom 43", "neighbours": "O at 2.03, 2.11, 2.11, 2.21 and 2.23 Å; nearest metal Ga at 2.97 Å", "from_the_defect_Å": 4.57, "in_the_perfect_film": "O at 2.04, 2.07, 2.13, 2.16 and 2.28 Å; nearest metal Ga at 3.05 Å", "moved_from_there_Å": 0.14, "spin_in_s,_p_and_d": {"r²SCAN": "0.004 0.002 0.000", "LAK": "0.004 0.002 0.000", "HSE06": "0.005 0.002 0.000"}, "isotropic_coupling_MHz": {"r²SCAN": 135, "LAK": 115, "HSE06": 128}, "principal_values_MHz": {"r²SCAN": [132, 133, 140], "LAK": [112, 112, 120], "HSE06": [125, 125, 133]}}], "ESR_pattern's_standard_deviation_mT": {"whole": {"r²SCAN": 294.0, "LAK": 305.0, "HSE06": 322.9}, "without_the_nucleus_that_adds_most": {"r²SCAN": 53.1, "LAK": 42.2, "HSE06": 51.9}}, "run_times": ["r²SCAN single point with spin, and hyperfine couplings, in VASP (179 atoms): 1,666 s on 16 vCPUs (AMD EPYC).", "LAK single point with spin, and hyperfine couplings, in VASP (179 atoms): 4,237 s on 16 vCPUs (AMD EPYC).", "HSE06 single point with spin, and hyperfine couplings, in VASP (179 atoms): 2,767 s on 32 vCPUs (Intel Xeon)."]}